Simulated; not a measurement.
{"formula": "CsNbB2O6", "space_group": "Pmn2_1", "property": "the gap in a hybrid whose exact exchange follows the crystal's screening at every distance", "method": {"name": "a range-separated dielectric-dependent hybrid, starting from the crystal as relaxed in r²SCAN", "program": "dft", "run_in": "DD-RSH-CAM with spin–orbit coupling", "in_general": "DD-RSH-CAM (Chen et al., 2018, Phys. Rev. Materials 2, 073803) has full exact exchange at short range, and at long range a share 1/ε∞, by r²SCAN. Elements beyond Ni bring spin–orbit coupling, except beside some lanthanides. Zero-point motion is omitted. On 37 semiconductors without O or Cu, at measured cells, its mean error was 0.16 eV, and plain HSE06's 0.22. Many oxides' gaps are 0.5 to 1 eV too wide. The DFT code gives the permittivity, the screening and the levels. Our own scripts fit the range, and find the band edges, taking levels between the k-mesh's points from a like hybrid of shorter range.", "caveats": ["Where a band edge is made of d levels whose shell isn't full, DD-RSH-CAM's gap can be far too wide: by 1 to 3 eV in the monoxides from MnO to NiO (Liu et al., 2020, J. Phys.: Condens. Matter 32, 015502). In our tests it is 0.7 eV too wide in TiO₂, whose shell is empty, and in LiCoO₂, whose cobalt has no moment, it is 6.5 eV where HSE06 gives 4.2."]}, "notes": ["The DFT code calculated the crystal as relaxed in r²SCAN, with no atom moved, and made its orbitals self-consistent in the dielectric-dependent hybrid DD-RSH-CAM. Here its share of exact exchange falls from 100% at short range to 30.9% at long range, and the rest is PBE's. The share is half way down when two electrons are 0.36 Å apart.", "Where a band edge is made of d levels whose shell isn't full, DD-RSH-CAM's gap can be far too wide: by 1 to 3 eV in the monoxides from MnO to NiO (Liu et al., 2020, J. Phys.: Condens. Matter 32, 015502). In our tests it is 0.7 eV too wide in TiO₂, whose shell is empty, and in LiCoO₂, whose cobalt has no moment, it is 6.5 eV where HSE06 gives 4.2."], "values": {"band_gap_by_DD-RSH-CAM_in_eV": 6.81, "excess_of_the_least_direct_gap_over_the_band_gap_by_DD-RSH-CAM_in_eV": 0.4, "electronic_permittivity_by_r²SCAN": 3.23, "inverse_range_of_the_screening_in_Å⁻¹": 1.31}, "structure": {"cell": {"a": 7.579, "b": 3.996, "c": 9.766}, "sites": [["Cs", "2a", 0, 0.0305, 0], ["Nb", "2a", 0, 0.3859, 0.3897], ["B", "4b", 0.1632, 0.5111, 0.678], ["O", "2a", 0, 0.5346, 0.7439], ["O", "2a", 0, 0.937, 0.3889], ["O", "4b", 0.1765, 0.4408, 0.5429], ["O", "4b", 0.191, 0.4346, 0.2551]], "relaxed_in": "r²SCAN", "starting_structure": "a measured one from the Crystallography Open Database"}, "notes_on_the_results": {"notes": ["The share at long range is the inverse of the electronic permittivity, which by perturbation theory in r²SCAN is 3.23, the mean of the principal values 3.09, 3.25 and 3.36.", "The inverse range, μ = 1.31 Å⁻¹, is fitted to the screening, as calculated at 1210 wavevectors in the random-phase approximation on r²SCAN's bands.", "Band gap in DD-RSH-CAM, with spin–orbit coupling: 6.81 eV, indirect, from the zone-boundary point k = (0, 0.5, 0) to Γ. The least direct gap is 7.21 eV, at Γ. Without the coupling the band gap is 6.82 eV. Here k is in the reciprocal axes of the conventional cell."]}, "run_times": {"this_calculation": ["r²SCAN DFPT permittivity and Born charges with their ground state (20 atoms, 36 k-points, further k-points of its own for the field's response): 16 s on 16 vCPUs (AMD EPYC).", "RPA@r²SCAN dielectric matrix at one q-point with its ground state (20 atoms, 2 k-points, 1,234 empty bands, 150 eV screening cutoff): 23 s on 16 vCPUs (AMD EPYC).", "DD-RSH-CAM single point (20 atoms, 20 k-points): 61 s on 16 vCPUs (Intel Xeon).", "DD-RSH-CAM's screened stand-in single point with band energies (20 atoms, 20 k-points, bands at 7 k-points): 89 s on 16 vCPUs (Intel Xeon).", "r²SCAN+SOC single point with band energies (20 atoms, 24 k-points, with a search for the band edges over many further k-points): 26 s on 16 vCPUs (AMD EPYC).", "DD-RSH-CAM+SOC single point (20 atoms, 20 k-points): 8.4 min on 16 vCPUs (Intel Xeon).", "DD-RSH-CAM's screened stand-in+SOC single point with band energies (20 atoms, 20 k-points, bands at 1 k-point): 9.0 min on 16 vCPUs (AMD EPYC).", "Together these used 5.6 vCPU-hours."]}}